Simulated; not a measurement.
{"formula": "Au4In3Sn", "space_group": "Pmm2", "property": "relaxed structure and formation energy", "method": {"name": "r²SCAN", "program": "dft", "known_error": "On alloys and other crystals with few anions or none in our tests, it missed measured formation enthalpies by 0.05 eV per atom and volumes by 1.5% on average. Its competing phases and elements may have used any of our builds. Put on one zero, their energies agreed within 0.13 meV per atom in nine of ten, but about one magnetic run in fifty ended in another state."}, "notes": ["A learned potential took the relaxation's first steps, and DFT finished it. No distortion of lower symmetry was looked for, except any that an order of spins or orbitals brings, so the crystal may be unstable against one.", "The values with spin–orbit coupling rest on a further run, with no atom moved. All the others leave it out.", "The hull is built from a list of measured and predicted phases of these elements, in the same method. Most of those were relaxed by a learned potential and then loosely by DFT, which in a few left the potential's cell as it was.", "In our tests the cohesive energies of 22 transition metals missed by 0.4 eV per atom on average, and a compound carries its elements' errors in proportion.", "The states at the Fermi level are averaged over about 0.1 eV.", "A label such as Au1 counts that element's sites, in the structure's order.", "The formation energy is relative to fcc Au, tetragonal In and grey Sn.", "Our list of phases has no other structure of this formula, so none was compared.", "The relaxed crystal is itself among the listed phases, one from the Materials Project.", "r²SCAN puts grey tin, the reference for Sn, about 0.1 eV per atom too far below white tin, the metal (against the real difference in Mehl et al., arXiv:2010.07168). So a metal's formation energy can be about 0.1 eV too high for each Sn atom, as our fit to measured intermetallics also finds, with a wide scatter. That changes its energy above the hull only where elemental Sn is a competing phase."], "values": {"formation_energy_eV_per_atom": -0.227, "energy_above_hull_meV_per_atom": 20, "cohesive_energy_eV_per_atom": 3.25, "band_gap_eV": 0.0, "states_at_fermi_level_per_eV_per_atom": 0.3, "unenhanced_sommerfeld_coefficient_mJ_per_K2_per_mol_of_atoms": 0.71, "density_g_per_cm3": 12.23, "volume_Å3_per_atom": 21.23, "magnetic_order": "none", "formation_energy_with_spin_orbit_eV_per_atom": -0.231, "band_gap_with_spin_orbit_eV": 0.0, "states_at_fermi_level_with_spin_orbit_per_eV_per_atom": 0.3, "dimensions_of_bonding": 3, "is_polar": true, "nearest_neighbours_Å": {"Au–In": 2.79, "Au–Sn": 2.8}, "neighbours": {"Au1": "3 In (1 at 2.82 and 2 at 3.17 Å), 4 Sn at 2.89 Å and 2 Au at 2.92 Å", "Au2": "5 In (1 at 2.79 and 4 at 2.90 Å), 2 Au at 2.92 Å and 2 Sn at 3.15 Å", "Au3": "7 In (1 at 2.80, 4 at 2.90 and 2 at 3.09 Å) and 2 Au at 2.88 Å", "Au4": "1 Sn at 2.80 Å, 2 Au at 2.88 Å and 6 In (4 at 2.89 and 2 at 3.13 Å)", "In1 and In2": "7 Au at 2.79 to 3.13 Å", "In3": "7 Au (1 at 2.80, 4 at 2.90 and 2 at 3.17 Å)", "Sn": "7 Au (1 at 2.80, 4 at 2.89 and 2 at 3.15 Å)"}, "shortest_distances_of_other_pairs_Å": {"In–In": 3.6, "In–Sn": 3.64, "Sn–Sn": 3.74}, "lowest_mixture_of_other_formulas": [{"formula": "AuIn", "space_group": "Cmcm", "share_of_atoms": 0.5, "formation_energy_eV_per_atom": -0.28, "structure_is_from": "our own calculations"}, {"formula": "Au2InSn", "space_group": "P2_1/m", "share_of_atoms": 0.5, "formation_energy_eV_per_atom": -0.214, "structure_is_from": "Alexandria"}], "energy_above_that_mixture_meV_per_atom": 20}, "structure": {"cell": {"a": 3.735, "b": 4.277, "c": 10.633}, "sites": [["Au", "1a", 0, 0, 0], ["Au", "1b", 0, 0.5, 0.1875], ["Au", "1c", 0.5, 0, 0.5039], ["Au", "1d", 0.5, 0.5, 0.6859], ["In", "1a", 0, 0, 0.7353], ["In", "1b", 0, 0.5, 0.4497], ["In", "1c", 0.5, 0, 0.2409], ["Sn", "1d", 0.5, 0.5, 0.949]], "relaxed_in": "r²SCAN", "before_relaxation": {"source": "a calculated one from the Materials Project", "space_group": "Pmm2", "cell": {"a": 3.769, "b": 4.24, "c": 10.684}, "sites": [["Au", "1a", 0, 0, 0], ["Au", "1b", 0, 0.5, 0.1881], ["Au", "1c", 0.5, 0, 0.5025], ["Au", "1d", 0.5, 0.5, 0.6864], ["In", "1a", 0, 0, 0.7355], ["In", "1b", 0, 0.5, 0.4499], ["In", "1c", 0.5, 0, 0.24], ["Sn", "1d", 0.5, 0.5, 0.9484]]}}, "notes_on_the_results": {"notes": ["No lower state came from starting with parallel spins."]}, "run_times": {"relaxation_and_ground_state": ["r²SCAN single point, 5 runs (8 atoms): from 16 s (210 k-points, light settings) to 39 s (528 k-points) on 4 vCPUs (AMD EPYC), summing to 2.1 min.", "r²SCAN relaxation, 2 runs (8 atoms): 17 s (240 k-points, 8 steps) and 24 s (528 k-points, 6 steps) on 16 vCPUs (AMD EPYC).", "r²SCAN single point with band energies (8 atoms, 270 k-points, bands at 243 k-points): 12 s on 16 vCPUs (AMD EPYC).", "r²SCAN single point with density of states (8 atoms, 120 k-points, 960-point k-mesh for the density of states): 39 s on 4 vCPUs (AMD EPYC).", "r²SCAN+SOC single point with density of states (8 atoms, 120 k-points, 960-point k-mesh for the density of states): 36 s on 16 vCPUs (AMD EPYC).", "Together these used 35 vCPU-minutes."]}}